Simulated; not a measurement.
{"formula": "Cs2Pd3S4", "space_group": "P6_3/mmc", "property": "refractive index and optical absorption", "method": {"name": "r²SCAN+rVV10 by independent particles, moved to HSE06's gap, without excitons, local fields, phonons or spin–orbit coupling", "program": "dft", "known_error": "In our tests on 54 crystals with direct gaps over 1.2 eV, it missed the refractive index measured below the gap by 3% on average, while Abbe numbers were about a quarter too high, and absorption near the edge was often only half the measured."}, "notes": ["The onsets share the error of HSE06's gap. In our tests on nine compounds of Pd, Pt or Ir without moments, none an oxide, fluoride or chloride, HSE06 missed the measured gap by 0.3 eV on average, either way.", "Coordinates of k are in the reciprocal axes of the conventional cell.", "The remaining notes are on the crystal's structure and ground state.", "The gap in r²SCAN+rVV10 is typically 20 to 30% too narrow, by our tests."], "structure": {"cell": {"a": 6.195, "c": 14.728}, "sites": [["Cs", "4f", "1/3", "2/3", 0.0947], ["Pd", "6h", 0.8337, 0.6674, 0.25], ["S", "4e", 0, 0, 0.1462], ["S", "4f", "1/3", "2/3", 0.6459]], "relaxed_in": "r²SCAN+rVV10", "starting_structure": "a guess, made by putting other elements into another crystal's structure, and relaxing or resizing it with learned potentials"}, "values": {"refractive_index_at_long_wavelengths": 2.45, "electronic_permittivity": 5.99, "refractive_index_at_589_nm": 2.73, "refractive_index_at_589_nm_by_polarisation": {"across c": 2.7, "along c": 2.8}, "birefringence_at_long_wavelengths": 0.026, "birefringence_at_589_nm": 0.105, "abbe_number": null, "onset_of_direct_absorption_at_1_per_μm_eV": 2.54, "onset_above_band_gap_eV": 0.18, "onset_of_direct_absorption_at_10_per_μm_eV": 2.77, "direct_absorption_at_589_nm_per_μm": 0, "efficiency_of_an_ideal_solar_cell_0.5_μm_thick_by_direct_absorption_percent": 10.8}, "ground_state": {"method": "r²SCAN+rVV10", "program": "dft", "energy_above_hull_meV_per_atom": 10, "magnetic_order": "none"}, "notes_on_the_results": {"notes": ["Every transition is moved up by 0.89 eV, which makes the least direct gap 2.53 eV, as in HSE06. The band gap in HSE06 is 2.36 eV, and without phonons nothing is absorbed between the two.", "The transition across r²SCAN+rVV10's least direct gap, at a point near k = (0.24, 0.14, 0), is forbidden or nearly so: its Kane energy 2|p|²/m is under 0.01 eV. The first transition at that point whose mean Kane energy is 1 eV or more lies 0.93 eV higher.", "Some polarisation reaches 1 per μm at 2.53 eV, and at 3.33 eV all of them do, a spread of 0.80 eV. By axis, it is first reached at 3.33 eV across c and 2.53 eV along c.", "Up to 10 eV, the mean ε₂, smoothed by 0.1 eV, has 5 peaks, of which the lowest in energy and the most prominent are 3.9 at 2.9 eV, 12 at 3.5 eV, 4.7 at 5.0 eV and 7.2 at 6.0 eV.", "The mean index rises by 0.5352 from 656 to 486 nm, for an Abbe number of 3.2, which doesn't count, since the crystal absorbs at or near those wavelengths.", "Sunlight (AM1.5G) offers 8.0 mA/cm² above the band gap of 2.36 eV, of which a film 500 nm thick on a mirror, with no reflection at its front, absorbs 5.7 by direct transitions. With only the radiative loss of a perfect absorber with that gap, a film's efficiency would be 10.8%.", "The remaining notes are on the crystal's structure and ground state.", "The crystal lies 10 meV per atom above another structure of this formula, one from the Materials Project in space group Fmmm."]}, "run_times": {"this_property": ["HSE06 single point with band energies (18 atoms, 32 k-points, bands at 4 k-points): 59 s on 16 vCPUs (Intel Xeon).", "r²SCAN+rVV10 single point with independent-particle optics (18 atoms, 50 k-points, 214 bands, k·p interpolation between the k-points): 2.2 min on 4 vCPUs (Intel Xeon).", "r²SCAN+rVV10 single point with independent-particle optics (18 atoms, 50 k-points, 1 k-point for the optics, 63 empty bands): 63 s on 4 vCPUs (Intel Xeon).", "Together these used 29 vCPU-minutes."]}}